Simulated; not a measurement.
{"formula": "TlBr", "space_group": "Cmcm", "property": "band gap under pressure", "method": {"name": "r²SCAN+rVV10, from cells of slightly less and more volume with the shape and atoms relaxed, at 0 K", "program": "dft", "known_error": "In our tests of r²SCAN on nine mostly stiff crystals without moments, the gap's dE/d ln V was on average 1.0 eV from the measured one and its dE/dP 7 meV per GPa, though a soft crystal's error per GPa can be many times that."}, "notes": ["Its molecules, chains or layers are only weakly bound to one another, so the modulus, and any slope per GPa, is rough.", "The slopes leave out spin–orbit coupling, which can change them.", "The remaining notes are on the crystal's structure and ground state.", "A real form can lie above another if it is made at high pressure or temperature. DFT can also misrank two forms, as r²SCAN puts rutile above anatase, and hcp Co above bcc.", "Without spin–orbit coupling, the gap in r²SCAN+rVV10 of a halide of Tl or Pb is typically about 10% too narrow.", "With spin–orbit coupling a gap in r²SCAN+rVV10 is usually too narrow, so it needn't be nearer the real one than the gap without."], "structure": {"cell": {"a": 4.31, "b": 12.223, "c": 4.963}, "sites": [["Tl", "4c", 0, 0.1081, 0.25], ["Br", "4c", 0, 0.3628, 0.25]], "relaxed_in": "r²SCAN+rVV10", "starting_structure": "a calculated one from the Materials Project"}, "values": {"gap_slope_with_pressure_meV_per_GPa": -132, "gap_slope_with_log_volume_eV": 2.95, "least_direct_gap_slope_with_log_volume_eV": 2.11, "hydrostatic_bulk_modulus_GPa": 22.3}, "measured": ["Measured on TlBr (CsCl type, Pm-3m): bulk modulus 22.25 GPa (single crystal, 298 K, adiabatic, ultrasonic pulse).", "Measured on TlBr (Pm-3m): bulk modulus 22.4 GPa (adiabatic)."], "ground_state": {"method": "r²SCAN+rVV10", "program": "dft", "energy_above_hull_meV_per_atom": 9, "band_gap_eV": 2.37, "band_gap_with_spin_orbit_eV": 2.08, "magnetic_order": "none"}, "notes_on_the_results": {"notes": ["With 2% less and more volume (steps of 0.02 in ln V), and the shape and atoms relaxed, the pressure changes by +0.47 and −0.42 GPa, which is a bulk modulus of 22.3 GPa. Each 1% of volume changes a by 0.46%, b by 0.38% and c by 0.16%.", "The r²SCAN+rVV10 gap changes by −59 meV when squeezed and by +59 meV when stretched, so dE/d ln V is 2.95 eV and dE/dP is −132.0 meV per GPa.", "The least direct gap changes by −41 meV when squeezed and by +43 meV when stretched, so its dE/d ln V is 2.11 eV and its dE/dP is −94.4 meV per GPa.", "The remaining notes are on the crystal's structure and ground state.", "The crystal lies 9 meV per atom above another structure of this formula, a measured one (COD 9008825) in space group Pm-3m."]}, "run_times": {"this_property": ["r²SCAN+rVV10 relaxation in a fixed cell, 6 runs (4 atoms, 270 k-points): from 7 s to 14 s (both of those: 1 step) on 4 vCPUs (AMD EPYC), summing to 69 s.", "r²SCAN+rVV10 single point with band energies, 3 runs (4 atoms, 72 k-points): from 6 s to 8 s (both of those: bands at 53 k-points) on 4 vCPUs (AMD EPYC), summing to 20 s.", "Together these used 5.9 vCPU-minutes."]}}